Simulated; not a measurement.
{"fragment": "SiH2CH3", "formula": "SiCH5", "covered_by": "Si*, 3 in the cell, or 2.6 a nm²", "face": "NiSi(111)", "about": "Part of a network of reactions for the thermal atomic layer deposition of NiSi on itself. The slab was cut from the crystal at rev-vdW-DF2's lattice (a = 5.156, b = 3.364, c = 5.600 Å), and is 8.2 Å thick, with its lowest 57% of atoms held and Ni and Si outermost. In rev-vdW-DF2 it had the lowest surface energy, by only 1 to 3%, of 39 endings of 9 low-index faces that aren't polar, each in its smallest cell, at chemical potentials midway between those of the film's equilibria with its two neighbouring solids. In rev-vdW-DF2's tests of this slab with Cl, CO and an adatom, a finer k-mesh than the energies' moved an energy of adsorption by up to 0.01 eV (0.8%), a wider cell (where the site was the same) by 0.009 eV (0.7%), and more held layers by 0.03 eV (2.3%), where the percentages are of those energies' mean size.", "method": "Plane-wave PAW DFT in our DFT code. rev-vdW-DF2 made the structures and vibrations, from starts that learned potentials proposed, and r²SCAN+rVV10, optB88-vdW and RPBE are single points on those structures. optB88-vdW is close kin to rev-vdW-DF2, so their agreement shows little. RPBE has no dispersion, so it binds large fragments too weakly, to the slab and to each other. A star marks what is adsorbed. Energies are electronic, with no zero-point energy unless they say so. PET-MAD ran with D3 dispersion. The slab is Ni42Si48, with its lowest 51 atoms held, in a cell of 1.16 nm² by 25 Å, with a dipole correction. Its k-mesh is 2×2 shifted for structures and 3×3 shifted for energies, which are extrapolated from a Gaussian smearing of 0.2 eV. Each energy had a search for lower electronic states. rev-vdW-DF2's also tested for a magnet, and the other methods have spin only where it found one. In a bond or a structure the slab's atoms are marked (s) and the layer's (l), and z is from the slab's highest atom under the layer alone. Atoms count as bonded within 1.22 times the sum of their covalent radii plus 0.1 Å, and hollows of different stacking aren't told apart. Wavenumbers are with the slab held still, so by the reduced mass the stretch of a bond to one of its atoms is too low, by up to about half where that atom is much the lighter. The layer is held still too, so the stretch of a heavy atom's bond to one of its light atoms can be several times too low. The layer serves as the surface. Its atoms stay near their places in the lowest arrangement found in which all touch the slab, and none of the slab's moves by over about 1.8 Å. Each energy is taken against that layer alone. Whatever the equation names is added to the whole layer. Whether such a layer would form, or last at a process's temperature, isn't tested here.", "the_layer_alone_in_rev-vdW-DF2": {"copies_by_their_bonds": {"Si to 2 Ni and 3 Si": 3}}, "known_errors": ["Against 9 binding energies of H, O and small molecules on Ru, Rh and Ir, derived from measurements, the mean absolute error was 0.33 eV (29% of the mean size) in rev-vdW-DF2, 0.49 (43%) in r²SCAN+rVV10, 0.33 (29%) in optB88-vdW and 0.29 (25%) in RPBE. In rev-vdW-DF2, all of them were too strong. RPBE's error is mostly that of NH₃ and two alkanes, which it binds too weakly or not at all. In rev-vdW-DF2, 7 differences between them of over 0.2 eV (0.61 on average) were 25% off, and 100% had the right sign. So rev-vdW-DF2 missed our pass mark (0.2 eV and 25%, with differences under 50% off and 85% right in sign). Trends between faces are barely tested. No measured case had a halogen, a precursor or a large ligand, or was on Mo or a compound.", "That check is of clean faces. Among spectators only two values were checked, water's binding among O on Ru and CO's barrier to burning among O on Rh (with 0.44 of a layer, against the measured 0.5), and the mean absolute error was 0.18 eV (20% of the mean size) in rev-vdW-DF2, 0.33 (37%) in r²SCAN+rVV10, 0.18 (21%) in optB88-vdW and 0.27 (30%) in RPBE. These are too few for a pass.", "A lower arrangement may exist. A fragment that is no step's reactant has seldom had such a start.", "Of 161 random states and tops on covered faces, a search twice as long from another seed found one lower by over 0.1 eV for 29 (18%), by 1.12 eV at most, and only a higher one for 25. It found one for 1 of the 2 that had none.", "In 14 random cases with no spin in the narrower cells, VASP's r²SCAN+rVV10 gave the saddles' heights over their two ends within 0.008 eV of this program's on average (1.0% of their mean size), and 0.04 eV at worst."], "search": "The learned potential PET-MAD relaxed 40 starts, and then 16 changes to the lowest. Another learned potential relaxed the lowest again, with more starts. DFT relaxed 5 of the proposed structures.", "reaction": "CH4(g) + SiH4(g) → SiH2CH3* + 1.5 H2(g)", "its_energy_eV": {"covered": {"rev-vdW-DF2": -0.48, "r²SCAN+rVV10": -0.53, "optB88-vdW": -0.51, "RPBE": 0.05, "range": "0.58 eV, 148% of their mean size (0.05 eV without RPBE)", "signs": "differ, but only by RPBE's"}, "clean": {"rev-vdW-DF2": -0.72, "r²SCAN+rVV10": -0.8, "optB88-vdW": -0.75, "RPBE": -0.15}}, "rise_from_the_clean_face_eV": {"rev-vdW-DF2": 0.25, "r²SCAN+rVV10": 0.28, "optB88-vdW": 0.24, "RPBE": 0.2, "range": "0.08 eV, 33% of their mean size (0.04 eV without RPBE)", "signs": "agree"}, "in_rev-vdW-DF2": {"bonded": "Si to 1 Si", "bonded_on_the_clean_face": "Si to 1 Si", "bonds_to_the_slab_Å": {"Si5–Si(l)": [2.36]}, "own_bonds_Å": {"C1–H2": 1.1, "C1–H3": 1.1, "C1–H4": 1.1, "C1–Si5": 1.88, "Si5–H6": 1.5, "Si5–H7": 1.5}, "bader_charge_e": 0.19, "bader_charges_e": {"C1": -0.72, "H2": 0.02, "H3": 0.02, "H4": 0.02, "Si5": 2.15, "H6": -0.65, "H7": -0.65}, "work_function_eV": {"the_layer_alone": 4.85, "with_it": 4.59}, "wavenumbers_cm-1": "32 54 69 149 171 274 399 590 650 689 835 862 897 1234 1399 1403 2123 2134 2936 3015 3021", "structure_Å": "C1 0.00 0.00 3.20; H2 -1.02 -0.39 3.13; H3 0.17 0.34 4.24; H4 0.08 0.87 2.54; Si5 1.27 -1.31 2.76; H6 2.66 -0.76 2.82; H7 1.18 -2.48 3.69; Si(l) 1.07 -2.24 0.59"}, "run_times": ["a search for a fragment's layers with the learned potential PET-MAD (111 atoms): 1,681 s on 16 vCPUs (AMD EPYC).", "anneals by molecular dynamics, and relaxations with a learned potential, and not DFT (93 atoms): 109 s on one shared H100.", "relaxations with a learned potential, and not DFT, 2 runs (93 to 100 atoms): 1 to 8 s each on one shared H100.", "rev-vdW-DF2 relaxation of a slab in our DFT code, 7 runs (93 to 100 atoms): 56 to 316 s each on 16 vCPUs (AMD EPYC, Intel Xeon).", "rev-vdW-DF2 single point on a slab in our DFT code, with a search for lower electronic states, 3 runs (93 to 100 atoms): 19 to 348 s each on 16 vCPUs (AMD EPYC).", "a search for a fragment's poses with the learned potential PET-MAD (100 atoms): 194 s on 16 vCPUs (AMD EPYC).", "r²SCAN+rVV10 single point on a slab in our DFT code, with a search for lower electronic states, 2 runs (93 to 100 atoms): 116 to 246 s each on 16 vCPUs (AMD EPYC, Intel Xeon).", "optB88-vdW single point on a slab in our DFT code, with a search for lower electronic states, 2 runs (93 to 100 atoms): 39 to 64 s each on 16 vCPUs (AMD EPYC).", "RPBE single point on a slab in our DFT code, with a search for lower electronic states, 2 runs (93 to 100 atoms): 47 to 63 s each on 16 vCPUs (AMD EPYC, Intel Xeon).", "rev-vdW-DF2 force constants of an adsorbate by finite differences in our DFT code, 2 runs (100 atoms): 544 to 1,313 s each on 16 vCPUs (Intel Xeon)."]}